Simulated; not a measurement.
{"formula": "VN", "space_group": "Fm-3m", "property": "dilute substitutional solute", "of": {"solute": "F", "on_the_site_of": "N"}, "method": {"name": "r²SCAN supercell, relaxed in a fixed cell and corrected for its strain", "program": "dft", "known_error": "In pure non-magnetic metals, plain r²SCAN missed 22 measured heats of solution by 0.13 eV on average and up to 0.5, 32 changes of volume by 0.6 Å³ and up to 3.8, with transition metals' the worst, and 18 bindings with a vacancy by 0.07 eV and up to 0.2, and all three heats at saturation were 0.3 to 0.7 eV too high; no compound was checked; no magnet was checked in this functional."}, "notes": ["One atom of F took the place of one of N in an antiferromagnetic supercell of 88 atoms that repeats every 9.7 Å, and the atoms were relaxed in the fixed cell.", "No site between the atoms was calculated. Each relaxation kept its starting symmetry, so a lower form with less would have been missed. Zero-point motion and the entropy of vibrations are left out.", "The remaining notes are on the crystal's structure and ground state.", "A real form can lie above another if it is made at high pressure or temperature. DFT can also misrank two forms, as r²SCAN puts rutile above anatase, and hcp Co above bcc.", "r²SCAN can give a metal moments that are too large, or that the real one lacks, and can choose the wrong order."], "caution": "The crystal's structure or ground state is in some doubt; see the notes after the results.", "structure": {"cell": {"a": 4.148}, "sites": [["V", "4a", 0, 0, 0], ["N", "4b", 0.5, 0.5, 0.5]], "relaxed_in": "r²SCAN", "starting_structure": "a measured one from the Crystallography Open Database"}, "values": {"replaces": "N", "heat_of_solution_from_its_element_eV": -3.11, "chemical_potential_of_the_replaced_atom_for_that_heat_from_its_element_eV": -1.58, "heat_of_solution_at_saturation_eV": 1.02, "change_of_volume_Å3_per_solute_atom": 4.4}, "ground_state": {"method": "r²SCAN", "program": "dft", "energy_above_hull_meV_per_atom": 132, "magnetic_order": "antiferromagnetic"}, "notes_on_the_results": {"notes": ["Its heat of solution on N is −3.11 eV, counted from F₂ molecules, so dissolving it gives off heat. That is for the growth of the host that favours the solute most, with a chemical potential, counted from the element at 0 K, of −1.58 eV for N, in equilibrium with solid V₃N₂ (structure by analogy). At saturation the heat on N is 1.02 eV, with chemical potentials, counted from the elements at 0 K, of −4.13 eV for F and −1.58 eV for N, in equilibrium with solid V₃N₂ (structure by analogy) and solid VF₂ from the Materials Project. The higher that is, the less dissolves there. The other elements' sites weren't calculated, and may be cheaper.", "Relaxing moves the nearest atoms: 6 V by 0.24 Å outwards on average. By the cell's stress and the host's bulk modulus, each atom of F would swell the crystal by 4.4 Å³, or 49% of a mean atom's volume. For the fixed cell's strain, 0.01 eV has been taken off its energy there. The F has next to no moment.", "The remaining notes are on the crystal's structure and ground state.", "The crystal lies 132 meV per atom above another structure of this formula, one from the Materials Project in space group P-6m2.", "In its magnetic order, a distortion strains the crystal by up to 2.0%, which is averaged out in the structure that is given."]}, "run_times": {"this_property": ["Choice of a supercell: 2 s on 16 vCPUs (AMD EPYC).", "r²SCAN single point, 4 runs (spin-polarised): from 24 s (4 atoms, 4,620 k-points) to 10 min (88 atoms, 210 k-points) on 16 vCPUs (AMD EPYC), summing to 11 min.", "r²SCAN relaxation in a fixed cell, 2 runs (88 atoms, 3×3×3 k-mesh, spin-polarised): 91 s (5 steps) and 3.0 min (9 steps) on 16 vCPUs (AMD EPYC).", "Together these used 4.2 vCPU-hours.", "Its runs, timed or not, include those on the perfect crystal, but not any shared ones behind its elements' energies and its competing phases."]}}